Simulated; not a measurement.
{"formula": "MgZn3Sb3", "space_group": "R-3", "property": "Mössbauer parameters", "of": {"nucleus": "121Sb"}, "method": {"name": "r²SCAN", "program": "dft", "known_error": "In our tests its isomer shifts missed 16 measured ones by 0.5 mm/s on average, and its quadrupole couplings missed 83 measured ones of various elements, three of them Sb's, by 10% in the median."}, "notes": ["The parameters are for atoms at rest. Velocities are for the γ ray of 37.13 keV. The coupling is eQVzz, for the ground level's tabulated quadrupole moment Q of −543 mb (Stone, IAEA, INDC(NDS)-0833, 2021).", "The isomer shift is against InSb, from the density at the nucleus by a straight line that is fitted to the measured shifts of 16 sites. In our tests that line put InSb itself at +0.47 mm/s, and not at zero. How well it ranks similar crystals hasn't been tested.", "Spin–orbit coupling is left out, which can move the gradients at and beside Sb. In our tests it moved some heavy elements' by next to nothing, and Bi's in Bi₂Se₃ by over half.", "Where the asymmetry is near 1, the signs and Vzz's axis say little."], "structure": {"cell": {"a": 7.349, "c": 21.882}, "sites": [["Mg", "6c", 0, 0, 0.1639], ["Zn", "18f", 0.0015, 0.3283, 0.9638], ["Sb", "18f", 0.001, 0.3396, 0.0879]], "relaxed_in": "r²SCAN", "starting_structure": "a calculated one from the Alexandria database"}, "values": {"sites": {"Sb": {"isomer_shift_mm_per_s": 0.0, "quadrupole_coupling_mm_per_s": -2.07, "Vzz_1e21_V_per_m2": 4.73, "asymmetry": 0.81, "Vzz_axis": "towards a neighbouring Zn"}}}, "ground_state": {"method": "r²SCAN", "program": "dft", "energy_above_hull_meV_per_atom": 46, "magnetic_order": "none"}, "notes_on_the_results": {"notes": ["By Löwdin's projections, Sb's valence shell holds 1.85 s and 4.40 p electrons, of which the p orbital along the axis of Vzz holds 1.40 electrons, and the two across it 1.50 each on average. These counts move charge from anions to cations, so they compare only between sites with like neighbours, and to about 0.03 electron. In our tests an imbalance of under 0.2 electron followed the gradient poorly. In a few test crystals an s electron was worth about −19 mm/s of shift, and a p electron +1."]}, "run_times": {"this_property": ["r²SCAN single point with electric field gradients, 2 runs (14 atoms): 13 s (320 k-points) and 21 s (648 k-points) on 16 vCPUs (AMD EPYC).", "r²SCAN single point (14 atoms, 320 k-points): 18 s on 16 vCPUs (AMD EPYC).", "Together these used 14 vCPU-minutes."]}}